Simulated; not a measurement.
{"material": "amorphous Si₆₂Zr₂₂Al₁₆ oxynitride with 25% N", "family": "silicate glasses and oxynitrides", "design": {"base": "Si", "second": "Al", "second_percent": 16, "third": "Zr", "third_percent": 22, "fourth": null, "fourth_percent": 0, "nitrogen": 25}, "nominal_atomic_percent": {"Al": 5.91, "N": 15.76, "O": 47.29, "Si": 22.91, "Zr": 8.13}, "method": "One cell of this glass, which learned potentials quenched from the melt and DFT then relaxed. One cell's values scatter about the glass's. Springs kept the hot anions from pairing. So fast a quench leaves more disorder than a real glass has, and the composition may really crystallise or unmix. VASP then calculated the cells in r²SCAN+rVV10 at one k-point, without spin. A cell counts as relaxed if no force is over 0.15 eV/Å. A learned potential proposes how the ions follow a strain or a field, and directions in which it slides are pinned. That can leave one cell's modulus a fifth too high. The moduli are Voigt's averages, an upper bound. Neighbours are counted within 1.32 times the cation's usual distance to its three nearest anions, and their means are over the cations. The mean bond length averages each kind of bond's median. The formation energy is from the elements' crystals and molecules, whose runs had their own cutoff and k-meshes, with no correction. The electrons' responses are plain r²SCAN's. The spectrum is of independent electrons on a finer mesh, with the empty bands raised by HSE06's shift. Tauc's line is fitted where α is 30,000 to 200,000 per cm, and no gap is given where it ends well below the cells' lowest transitions. The index is at 633 nm, from ε∞ in a finite field, with that spectrum's dispersion.", "check_against_measurements": {"summary": "Against measurements on dense films and bulk glasses of oxides and oxynitrides, this method's mean error, and its root-mean-square error in a change, were: density 1% low and 5% (45 cases); Young's modulus 18% low and 21% (29 cases); index 1% high and 3% (34 cases); dielectric constant κ 3% low and 37% (76 cases); Tauc gap 13% low and 23% (31 cases, and 1 with no value). Over amorphous materials of all sorts, they were 1% high and 2% for 50 bond lengths, and 1% high and 13% for 53 coordination numbers. No formation energy or thermal conductivity was compared.", "properties": {"density": {"bar": "met", "least_change_taken_as_resolved": "12%"}, "Young's modulus": {"bar": "missed, with an error in a change of 21% (23% among films), against a bar of 11% and 64% for predicting no change", "least_change_taken_as_resolved": "26%"}, "refractive index": {"bar": "missed, with an error in a change of 4.1% among films, against a bar of 3.5% and 19% for predicting no change", "least_change_taken_as_resolved": "7%"}, "dielectric constant κ": {"bar": "missed, with an error in a change of 37% (45% among films), against a bar of 15% and 90% for predicting no change", "least_change_taken_as_resolved": "45%"}, "Tauc gap": {"bar": "missed, with an error in a change of 23%, against a bar of 9% and 39% for predicting no change", "least_change_taken_as_resolved": "26%"}, "mean bond length": {"bar": "missed, with an error in a change of 2.7% among films, against a bar of 2% and 22% for predicting no change", "least_change_taken_as_resolved": "4%"}, "mean coordination number": {"bar": "missed, with an error in a change of 13% (15% among films), against a bar of 10% and 69% for predicting no change", "least_change_taken_as_resolved": "17%"}}}, "atoms_in_the_cell": {"Al": 6, "N": 16, "O": 47, "Si": 23, "Zr": 8}, "density_g_per_cm3": 3.313, "youngs_modulus_gpa": 137.487, "mean_coordination": 4.541, "mean_bond_length_angstrom": 1.843, "formation_energy_ev_per_atom": -2.619, "bulk_modulus_gpa": 87.424, "shear_modulus_gpa": 55.533, "failures": [], "structure_from_the_learned_potential": {"cubic_cell_side_angstrom": 10.81, "positions_angstrom": {"Al": [[10.747, 8.723, 3.257], [7.039, 10.169, 4.02], [10.44, 10.279, 6.479], [1.454, 1.028, 9.585], [7.105, 3.143, 8.669], [5.829, 8.868, 1.554]], "N": [[3.001, 3.935, 0.005], [8.634, 1.19, 2.219], [1.655, 7.328, 8.784], [7.265, 8.408, 4.348], [5.51, 5.343, 0.773], [6.179, 10.611, 2.38], [6.622, 1.914, 7.368], [4.861, 0.531, 9.529], [2.269, 10.121, 9.698], [7.498, 8.157, 1.586], [7.305, 5.922, 2.885], [5.424, 3.194, 9.634], [9.213, 5.113, 6.243], [9.101, 0.31, 7.502], [3.522, 10.444, 3.18], [4.267, 1.675, 1.192]], "O": [[4.424, 9.223, 0.455], [1.585, 7.642, 3.428], [2.534, 3.119, 2.549], [8.264, 5.739, 0.178], [5.886, 6.304, 5.259], [2.485, 5.054, 4.326], [0.135, 5.646, 10.546], [1.023, 0.599, 6.294], [10.372, 0.482, 10.186], [7.909, 10.218, 0.176], [3.993, 10.798, 6.708], [9.547, 7.98, 10.521], [10.744, 9.744, 4.742], [0.277, 1.916, 8.457], [2.184, 2.183, 4.8], [4.964, 4.927, 3.358], [0.53, 5.273, 2.733], [9.798, 9.558, 1.791], [8.868, 2.407, 5.985], [7.561, 7.251, 6.941], [1.625, 1.605, 0.502], [0.485, 3.854, 5.559], [2.664, 1.921, 8.543], [0.791, 6.572, 6.275], [10.373, 2.938, 1.626], [0.976, 4.508, 7.838], [5.374, 8.669, 6.209], [3.894, 5.654, 9.265], [2.693, 8.478, 6.487], [0.181, 8.918, 7.354], [7.225, 4.79, 8.092], [4.92, 1.917, 3.805], [1.161, 9.936, 2.506], [7.016, 4.01, 4.894], [1.718, 8.096, 0.568], [9.341, 6.277, 8.595], [7.651, 3.69, 1.618], [0.4, 1.354, 3.355], [3.006, 6.116, 1.982], [8.598, 2.415, 9.284], [4.844, 7.63, 2.426], [9.266, 3.579, 3.751], [9.579, 7.44, 3.293], [4.347, 8.883, 8.582], [7.444, 0.339, 5.294], [6.741, 1.621, 0.384], [3.705, 3.14, 6.491]], "Si": [[7.918, 1.185, 6.591], [8.877, 2.875, 2.26], [9.623, 1.253, 8.862], [8.233, 5.86, 7.487], [7.995, 7.487, 3.083], [1.33, 7.832, 7.184], [2.833, 2.62, 1.033], [4.076, 9.206, 7.003], [0.116, 5.123, 6.53], [9.556, 6.362, 10.201], [1.851, 6.025, 3.182], [4.534, 4.542, 10.254], [1.694, 8.558, 9.867], [6.565, 7.706, 5.745], [6.391, 5.284, 4.138], [4.654, 0.788, 2.653], [8.728, 8.913, 0.739], [4.019, 9.943, 9.783], [5.259, 1.755, 10.597], [7.206, 5.213, 1.272], [7.418, 0.524, 1.287], [8.609, 3.8, 5.274], [4.624, 6.013, 2.079]], "Zr": [[3.777, 3.394, 4.5], [4.653, 1.632, 7.704], [1.858, 5.279, 9.554], [2.847, 8.778, 2.111], [0.719, 3.429, 3.508], [1.688, 0.188, 4.327], [10.651, 0.7, 1.492], [1.612, 2.476, 6.897]]}}, "structure_relaxed_by_dft": {"cubic_cell_side_angstrom": 10.801, "positions_angstrom": {"Al": [[10.742, 8.723, 3.259], [6.969, 10.141, 4.046], [10.427, 10.267, 6.482], [1.451, 1.025, 9.584], [7.097, 3.145, 8.668], [5.83, 8.863, 1.54]], "N": [[3.013, 3.935, 0.014], [8.65, 1.2, 2.195], [1.651, 7.316, 8.785], [7.249, 8.387, 4.339], [5.513, 5.347, 0.768], [6.179, 10.601, 2.379], [6.618, 1.916, 7.37], [4.859, 0.532, 9.513], [2.261, 10.107, 9.691], [7.498, 8.151, 1.575], [7.305, 5.912, 2.877], [5.427, 3.194, 9.628], [9.19, 5.105, 6.225], [9.089, 0.308, 7.505], [3.534, 10.448, 3.196], [4.268, 1.678, 1.191]], "O": [[4.42, 9.224, 0.457], [1.581, 7.64, 3.428], [2.538, 3.106, 2.562], [8.257, 5.74, 0.16], [5.889, 6.283, 5.254], [2.472, 5.053, 4.323], [0.141, 5.641, 10.544], [1.017, 0.596, 6.307], [10.371, 0.472, 10.178], [7.912, 10.213, 0.169], [3.987, 10.787, 6.698], [9.55, 7.977, 10.496], [10.739, 9.739, 4.748], [0.274, 1.92, 8.458], [2.189, 2.183, 4.814], [4.954, 4.925, 3.347], [0.525, 5.267, 2.712], [9.804, 9.549, 1.785], [8.854, 2.392, 5.972], [7.546, 7.252, 6.944], [1.629, 1.605, 0.506], [0.475, 3.85, 5.554], [2.659, 1.923, 8.545], [0.782, 6.568, 6.264], [10.387, 2.94, 1.62], [0.952, 4.504, 7.836], [5.359, 8.662, 6.18], [3.886, 5.652, 9.253], [2.69, 8.458, 6.48], [0.185, 8.913, 7.364], [7.208, 4.786, 8.078], [4.94, 1.93, 3.804], [1.174, 9.93, 2.521], [6.998, 3.988, 4.883], [1.692, 8.096, 0.582], [9.344, 6.258, 8.575], [7.657, 3.692, 1.598], [0.399, 1.356, 3.365], [2.999, 6.108, 1.977], [8.593, 2.421, 9.281], [4.849, 7.626, 2.422], [9.259, 3.57, 3.742], [9.576, 7.437, 3.285], [4.351, 8.873, 8.574], [7.422, 0.324, 5.301], [6.74, 1.609, 0.38], [3.693, 3.149, 6.498]], "Si": [[7.908, 1.174, 6.593], [8.883, 2.879, 2.24], [9.611, 1.249, 8.861], [8.218, 5.855, 7.474], [7.992, 7.48, 3.073], [1.328, 7.818, 7.185], [2.836, 2.621, 1.037], [4.069, 9.189, 6.995], [0.102, 5.121, 6.524], [9.552, 6.357, 10.182], [1.842, 6.028, 3.175], [4.538, 4.543, 10.244], [1.668, 8.55, 9.866], [6.554, 7.691, 5.736], [6.387, 5.271, 4.122], [4.659, 0.799, 2.653], [8.73, 8.909, 0.73], [4.011, 9.94, 9.772], [5.262, 1.754, 10.586], [7.203, 5.217, 1.261], [7.425, 0.523, 1.29], [8.593, 3.786, 5.261], [4.619, 6.012, 2.068]], "Zr": [[3.778, 3.398, 4.497], [4.65, 1.634, 7.687], [1.854, 5.264, 9.55], [2.851, 8.787, 2.116], [0.716, 3.43, 3.509], [1.689, 0.195, 4.351], [10.663, 0.702, 1.5], [1.601, 2.484, 6.903]]}}, "run_times": ["melt and quench on the learned potential PET-MAD-S 1.6 (with VASP's single points, to correct its pressure), 6 runs (100 to 103 atoms): 3,040 to 9,705 s each on 4 vCPUs (AMD EPYC, Intel Xeon).", "r²SCAN+rVV10 relaxation in VASP, 6 runs (100 to 103 atoms): 219 to 739 s each on 16 vCPUs (AMD EPYC, Intel Xeon).", "r²SCAN response to a field in VASP, 4 runs (100 to 103 atoms): 1,398 to 2,138 s each on 16 vCPUs (AMD EPYC, Intel Xeon).", "r²SCAN+rVV10 force constants in VASP, 4 runs (100 to 103 atoms): 385 to 809 s each on 16 vCPUs (AMD EPYC, Intel Xeon).", "r²SCAN+rVV10 elastic constants in VASP, 6 runs (100 to 103 atoms): 631 to 1,169 s each on 16 vCPUs (AMD EPYC).", "HSE06 levels in VASP, 4 runs (100 to 103 atoms): 152 to 258 s each on 16 vCPUs (AMD EPYC).", "r²SCAN optical spectrum in VASP, 4 runs (100 to 103 atoms): 429 to 657 s each on 16 vCPUs (AMD EPYC, Intel Xeon)."]}